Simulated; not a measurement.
{"formula": "CaMoO4", "space_group": "I4_1/a", "property": "vacancy", "of": {"defect": "Ca vacancy", "charge": 0}, "method": {"name": "r²SCAN supercell, relaxed in a fixed cell", "program": "dft", "known_error": "In 25 pure metals the vacancy's energy was 0.3 eV from the measured one on average and up to 1.1 eV off, and five vacancies other than O's in compounds with a gap were 0.2 to 1.1 eV too low; no alloy or metallic compound was checked, and of magnetic compounds only two oxides, whose O vacancies were 0.3 and 0.9 eV too high."}, "notes": ["It is in a supercell of 60 atoms that repeats every 10.0 Å.", "In the compound the chemical potential of Ca is at most its element's, and wherever it is lower, the vacancy costs less by as much.", "Only the neutral defect was calculated, though in a crystal with a gap a charged one may cost less.", "The remaining notes are on the crystal's structure and ground state.", "In a wide-gap oxide of Ti, V, Nb, Ta, Mo or W, the gap in r²SCAN is typically 0 to 15% below the measured edge of absorption, by our tests."], "caution": "Some of these results are doubtful; see the notes after them.", "structure": {"origin_choice": 2, "cell": {"a": 5.226, "c": 11.382}, "sites": [["Ca", "4a", 0, 0.25, 0.125], ["Mo", "4b", 0, 0.25, 0.625], ["O", "16f", 0.1505, 0.0075, 0.7098]], "relaxed_in": "r²SCAN", "starting_structure": "a measured one from the Crystallography Open Database"}, "values": {"formation_energy_with_its_atom_put_in_its_element_eV": 11.33, "element_as": "fcc Ca (space group Fm-3m)", "change_of_net_moment_muB": 0.0}, "ground_state": {"method": "r²SCAN", "program": "dft", "energy_above_hull_meV_per_atom": 0, "magnetic_order": "none"}, "notes_on_the_results": {"notes": ["With no atom moved, it would take 12.43 eV in a run without spin, and perhaps far less with spin. In the unrelaxed cell, electrons or holes crowd the bands, for which our own rough estimate has taken 0.11 eV off. Without such corrections, relaxing gains 1.21 eV.", "Relaxing moves the nearest atoms: 8 O by between 0.21 Å inwards and 0.20 Å outwards. That counts only the distance from the site, and the whole move is up to 1.07 Å. The distances that shorten by 0.4 Å or more, to under 3.6 Å, are 1 Mo–O from 2.91 to 2.32 Å, 1 O–O from 2.77 to 1.44 Å, 1 Mo–O from 4.09 to 3.00 Å, 1 Ca–O from 3.78 to 3.32 Å, 1 O–O from 4.11 to 3.05 Å and 1 O–O from 3.74 to 3.32 Å.", "The crystal's gap in r²SCAN is 3.81 eV, and the vacancy leaves 2.0 empty states in it, about 2.7 eV above the valence band, and 6.0 empty states in it, about 3.4 eV above the valence band.", "One Ca lies 6.5 Å away, about as far as the supercell reaches, yet its bond to one O, which is 4.4 Å from the defect, goes from 2.44 to 2.59 Å. So the distortion may be that of the defect and its copies together, and a lone one's may differ. A learned potential (PET-OMat) gave DFT its first guess, and found no other low minimum by pushing the atoms around this vacancy. Four further starting structures for DFT had a new bond between two of the vacancy's anions. One of those gave the lowest form. Also relaxed: the same site from a starting structure with bonded anions, 0.44 eV higher (its largest move is O's 1.09 Å and its shortest new contact is O–O at 1.43 Å); the same site from its first guess, 0.48 eV higher (its largest move is O's 0.19 Å); the same site from a starting structure with bonded anions, 0.61 eV higher (its largest move is O's 0.87 Å, its shortest new contact is O–O at 1.45 Å and its highest filled level lies about 0.4 eV above the valence band); the same site from a starting structure with bonded anions, 1.35 eV higher.", "The remaining notes are on the crystal's structure and ground state.", "Learned potentials relaxed some other structures of this formula and put them higher, and DFT didn't calculate them, so one may still be lower."]}, "run_times": {"this_property": ["The learned potential PET-OMat, relaxations of a supercell with a vacancy (59 atoms, 1 defect position): 60 s on 16 vCPUs (Intel Xeon).", "r²SCAN relaxation in a fixed cell, 7 runs (2×2×2 k-mesh): from 17 s (59 atoms, 5 steps) to 58 s (59 atoms, 16 steps) on 16 vCPUs (AMD EPYC), summing to 4.0 min.", "r²SCAN single point, 11 runs (59 atoms): from 16 s (2×2×2 k-mesh, spin-polarised) to 42 s (3×3×3 k-mesh) on 16 vCPUs (AMD EPYC), summing to 5.1 min.", "r²SCAN single point, 3 runs: from 4 s (12 atoms, 135 k-points) to 20 s (59 atoms, 2×2×2 k-mesh) on 4 vCPUs, summing to 29 s.", "Together these used 2.7 vCPU-hours.", "Its runs, timed or not, include those on the perfect crystal, but not any shared ones behind its element's energy."]}}